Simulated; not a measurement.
{"formula": "Mg2VWO6", "space_group": "P2_1/c", "property": "magnetic ordering temperature, exchange couplings and magnons", "method": {"name": "r²SCAN+U (U = 1 eV on V and 3 eV on W) fit to collinear orders' energies, with a classical Monte Carlo", "program": "The DFT code and UppASD 6.0.2", "known_error": "On oxides and fluorides with a U it was mostly too low, and came within a quarter of the measured ordering temperature for 7 of 9 in our first test but only 1 of 11 in a second, where it gave 0.1 to 2 times the measured one, and it was far too high for a ferromagnetic iodide."}, "notes": ["The couplings are from the energies of collinear orders, with the relaxed crystal held. 24 runs were made, in cells of up to 40 atoms. The k-meshes have 27 to 54 points.", "The magnons are from linear spin-wave theory without anisotropy.", "The Curie–Weiss temperature is much rougher than an ordering temperature, and can have the wrong sign where couplings compete.", "A coupling's neighbours are the number of such pairs that an atom of its first site has, on average.", "With a U the couplings and magnons may still be too strong. Classical spins order too low, which can hide that in the temperature.", "The values leave out spin–orbit coupling.", "The remaining notes are on the crystal's structure and ground state.", "The gap in r²SCAN+U may be too narrow, but a U on Mo or W can also open a gap in a crystal that is really a metal.", "The magnetic orders were compared without spin–orbit coupling, which is strong on W, and can change which is lowest.", "r²SCAN+U can choose the wrong magnetic order, or give one to a crystal that really has none."], "caution": "The crystal's structure or ground state is in some doubt; see the notes after the results.", "values": {"neel_temperature_K": 138, "mean_field_temperature_K": 200, "curie_weiss_temperature_K": 37, "model_keeps_the_order": true, "magnon_bandwidth_meV": 133, "fastest_magnon_speed_km_per_s": 14, "mean_spins_with_what_they_induce_μB": {"V": 2.0, "W": 1.0}, "chief_couplings": [{"pair": "V–W", "distance_Å": 3.69, "neighbours": 2, "spins": "parallel", "J_meV": 13.1}, {"pair": "V–W", "distance_Å": 3.69, "neighbours": 2, "spins": "parallel", "J_meV": 3.1}, {"pair": "V–W", "distance_Å": 3.77, "neighbours": 2, "spins": "opposed", "J_meV": -9.4}, {"pair": "W–W", "distance_Å": 5.15, "neighbours": 2, "spins": "parallel", "J_meV": 0.5}, {"pair": "W–W", "distance_Å": 5.27, "neighbours": 4, "spins": "opposed", "J_meV": -0.8}, {"pair": "W–W", "distance_Å": 5.27, "neighbours": 4, "spins": "opposed", "J_meV": 0.2}, {"pair": "V–V", "distance_Å": 5.27, "neighbours": 4, "spins": "opposed", "J_meV": 0.21}, {"pair": "V–V", "distance_Å": 7.37, "neighbours": 2, "spins": "parallel", "J_meV": -1.0}]}, "structure": {"cell": {"a": 5.155, "b": 5.27, "c": 9.129, "beta": 124.25}, "sites": [["Mg", "4e", 0.2483, 0.0469, 0.7471], ["V", "2a", 0, 0, 0], ["W", "2d", 0.5, 0, 0.5], ["O", "4e", 0.1083, 0.1841, 0.4338], ["O", "4e", 0.2689, 0.6914, 0.4332], ["O", "4e", 0.3754, 0.0725, 0.2508]], "relaxed_in": "r²SCAN+U (U = 1 eV on V and 3 eV on W)", "starting_structure": "a calculated one from the Alexandria database"}, "ground_state": {"method": "r²SCAN+U", "program": "dft", "energy_above_hull_meV_per_atom": 94, "magnetic_order": "antiferromagnetic"}, "notes_on_the_results": {"notes": ["They are fitted to E = −Σ J e·e over pairs of unit vectors, so a positive J favours parallel spins. There are 15 couplings, out to 7.4 Å, which take in those of longer bonds. Of the couplings, 7 are too small to tell from none, and taken as none. The fit has no separate term for 4 bonds within that reach, the shortest at 6.40 Å, so their couplings are either missing or taken in by others. The fit misses the energies by 0.23 meV per spin, where those energies span 51 meV per spin.", "All of one atom's couplings add up to: V +48.4, W +54.7 meV. In such a sum each counts as positive where it favours this order. In the model, parallel spins lie 20 meV per spin above this order, with the structure held.", "In the model this order is stable against every small turn, so no spiral, canting or other order lies lower.", "With the same couplings, quantum spins that all had one S would have mean-field and Curie–Weiss temperatures (S + 1)/S times as large as these classical ones. But the model's moments differ in size, and if the real spins do too, no such factor holds.", "The remaining notes are on the crystal's structure and ground state.", "Another structure of this formula, one from the Materials Project in space group R3, lies 17 meV per atom below the crystal.", "The lowest calculated mixture of competing phases rests on the fitted energy of W, with which that metal's compounds are usually off by 0.1 eV for each of its atoms, and seldom by over 0.3. Alloys and other metal-rich compounds of W are left out in r²SCAN+U, and one of them might lower the mixture."]}, "run_times": {"this_property": ["r²SCAN+U single point, 22 runs (spin-polarised): from 11 s (20 atoms, 54 k-points) to 73 s (40 atoms, 32 k-points) on 16 vCPUs, summing to 11 min.", "r²SCAN+U single point, 2 runs (20 atoms, 54 k-points, spin-polarised): 23 to 29 s each on 4 vCPUs (AMD EPYC).", "UppASD, classical Heisenberg Monte Carlo temperature scan with the model's ground state and spin waves (4 spins and 28 couplings per cell, supercells of some thousands of spins): 32 s on 16 vCPUs (AMD EPYC).", "Together these used 3.1 vCPU-hours."]}}